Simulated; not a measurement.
{"formula": "LaAgOS", "space_group": "P4/nmm", "property": "point defect", "of": {"defect": "Ag vacancy"}, "method": {"name": "r²SCAN supercell at one k-point, searched from several starting structures in PBEsol, corrected for its size, and set against HSE06's band edges", "program": "VASP 6.6.1, with our DFT code for the band edges and the permittivity, and pydefect 0.10.1 for the correction"}, "notes": ["Charges from +1 to −1 were calculated, in a supercell of 64 atoms whose images lie 11.5 Å apart. There, at one mean-value k-point, away from Γ, VASP relaxed eight defect structures with PBEsol, and then, with r²SCAN, the best at each charge that the defect held. A relaxation stops, often at its first step in the second functional, once it is predicted to gain under 4 meV more in the first or 8 meV in the second, and that gain is counted. One that runs out of steps may have up to 50 meV left. The size correction (after Kumagai and Oba) uses a static permittivity of 16 to 32 by axis.", "Only the nearest neighbours are listed, so longer bonds may be left out.", "The remaining notes are on the crystal's structure and ground state.", "r²SCAN puts Cu's and Ag's filled d levels too high, so such a compound's gap is typically 0.6 to 1.1 eV too narrow, and can close."], "caution": "Some of these results are doubtful; see the notes after them.", "values": {"host_band_gap_eV": 2.38, "stable_charges": [0, -1], "transition_levels": [{"charges": "0/-1", "above_valence_band_eV": 0.02, "below_conduction_band_eV": 2.35, "kind": "shallow acceptor"}], "formation_energy_with_fermi_level_at_valence_band_top_eV": {"0": 0.88, "-1": 0.9}, "formation_energy_with_fermi_level_in_mid_gap_eV": -0.29, "growth_for_these_energies": {"favours_the_defect": "most", "chemical_potentials_from_elements_at_0_K_eV": {"Ag": -0.2}, "in_equilibrium_with": ["solid LaOS from the Materials Project"]}, "opposite_growth": {"chemical_potentials_from_elements_at_0_K_eV": {"Ag": 0.0}, "in_equilibrium_with": ["elemental Ag"], "adds_to_formation_energy_eV": 0.2}}, "structure": {"origin_choice": 2, "cell": {"a": 4.069, "c": 9.1}, "sites": [["Ag", "2a", 0.75, 0.25, 0], ["La", "2c", 0.25, 0.25, 0.3646], ["O", "2b", 0.75, 0.25, 0.5], ["S", "2c", 0.25, 0.25, 0.8081]], "relaxed_in": "r²SCAN", "starting_structure": "a measured one from the Crystallography Open Database"}, "ground_state": {"method": "r²SCAN", "program": "our DFT code", "energy_above_hull_meV_per_atom": 0, "magnetic_order": "none"}, "notes_on_the_results": {"notes": ["The perfect crystal gains by a distortion that a defect or a carrier set off in another calculation, so it is probably unstable at 0 K, and these numbers are for the undistorted form.", "Aligned by the mean electrostatic potential, HSE06's valence-band top lies 0.46 eV below r²SCAN's, and its conduction-band bottom 0.14 eV above r²SCAN's, whose gap is 1.77 eV with the supercell's settings. Unless it is said below, a deep level stays put while those edges move, so its depth changes by that edge's shift.", "The level (0/−1) is shallow: no deeper state of its hole was found by a search that began in PBEsol, and a hydrogen-like model with a calculated band mass of 0.96 free-electron masses binds it by roughly 0.021 eV.", "At a charge of −1, one Ag atom nearby moves 1.4 Å, to lie between two empty sites, and then has 2 S at 2.38 Å.", "O₂ is taken as no richer than at 1000 K and 1 bar, and all else is at 0 K. With the Fermi level less than 1.48 eV below the conduction-band bottom its energy is below zero, so it would form until it had pushed the Fermi level back."], "on_the_method": {"known_error": "This sort of defect wasn't checked systematically, but donors' levels deeper than 0.1 eV were 0.4 eV from measured ones on average, and anion vacancies' 0.6 eV; formation energies were 0.5 eV off for Schottky and Frenkel pairs, nearly all in halides, and a like calculation of neutral oxygen vacancies was 0.8 eV off."}}, "run_times": {"this_property": ["Our DFT code, r²SCAN single point (8 atoms, 64 k-points): 6 s on 4 vCPUs (AMD EPYC).", "Our DFT code, HSE06 single point (8 atoms, 64 k-points): 19 s on 16 vCPUs (AMD EPYC).", "Our DFT code, r²SCAN single point with band energies (8 atoms, 128 k-points, bands at 4 k-points): 9 s on 4 vCPUs (AMD EPYC).", "Our DFT code, r²SCAN DFPT Γ-point phonons, permittivity and Born charges with their ground state (8 atoms, 100 k-points, further k-points of its own for the field's response): 22 s on 16 vCPUs (AMD EPYC).", "pydefect, finite-size charge corrections, 7 runs: 2 s each on 4 vCPUs, summing to 14 s.", "Its runs, timed or not, include those on the perfect crystal, and any on an element, but not those behind its hull of competing phases."]}}